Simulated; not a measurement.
{"material": "amorphous Y₆₂Ta₃₂Al₆ oxide", "family": "amorphous high-κ oxides", "design": {"base": "Y", "second": "Ta", "second_percent": 32, "third": "Al", "third_percent": 6, "fourth": null, "fourth_percent": 0, "nitrogen": 0}, "nominal_atomic_percent": {"Al": 2.13, "O": 64.54, "Ta": 11.35, "Y": 21.99}, "method": "One cell of this glass, which learned potentials quenched from the melt and DFT then relaxed. One cell's values scatter about the glass's. Springs kept the hot anions from pairing. So fast a quench leaves more disorder than a real glass has, and the composition may really crystallise or unmix. VASP then calculated the cells in r²SCAN+rVV10 at one k-point, without spin. A cell counts as relaxed if no force is over 0.15 eV/Å. A learned potential proposes how the ions follow a strain or a field, and directions in which it slides are pinned. That can leave one cell's modulus a fifth too high. The moduli are Voigt's averages, an upper bound. Neighbours are counted within 1.32 times the cation's usual distance to its three nearest anions, and their means are over the cations. The mean bond length averages each kind of bond's median. The formation energy is from the elements' crystals and molecules, whose runs had their own cutoff and k-meshes, with no correction. The electrons' responses are plain r²SCAN's. The spectrum is of independent electrons on a finer mesh, with the empty bands raised by HSE06's shift. Tauc's line is fitted where α is 30,000 to 200,000 per cm, and no gap is given where it ends well below the cells' lowest transitions. The index is at 633 nm, from ε∞ in a finite field, with that spectrum's dispersion.", "check_against_measurements": {"summary": "Against measurements on dense films and bulk glasses of oxides and oxynitrides, this method's mean error, and its root-mean-square error in a change, were: density 1% low and 5% (45 cases); Young's modulus 18% low and 21% (29 cases); index 1% high and 3% (34 cases); dielectric constant κ 3% low and 37% (76 cases); Tauc gap 13% low and 23% (31 cases, and 1 with no value). Over amorphous materials of all sorts, they were 1% high and 2% for 50 bond lengths, and 1% high and 13% for 53 coordination numbers. No formation energy or thermal conductivity was compared.", "properties": {"density": {"bar": "met", "least_change_taken_as_resolved": "12%"}, "Young's modulus": {"bar": "missed, with an error in a change of 21% (23% among films), against a bar of 11% and 64% for predicting no change", "least_change_taken_as_resolved": "26%"}, "refractive index": {"bar": "missed, with an error in a change of 4.1% among films, against a bar of 3.5% and 19% for predicting no change", "least_change_taken_as_resolved": "7%"}, "dielectric constant κ": {"bar": "missed, with an error in a change of 37% (45% among films), against a bar of 15% and 90% for predicting no change", "least_change_taken_as_resolved": "57%"}, "Tauc gap": {"bar": "missed, with an error in a change of 23%, against a bar of 9% and 39% for predicting no change", "least_change_taken_as_resolved": "26%"}, "mean bond length": {"bar": "missed, with an error in a change of 2.7% among films, against a bar of 2% and 22% for predicting no change", "least_change_taken_as_resolved": "4%"}, "mean coordination number": {"bar": "missed, with an error in a change of 13% (15% among films), against a bar of 10% and 69% for predicting no change", "least_change_taken_as_resolved": "17%"}}}, "atoms_in_the_cell": {"Al": 2, "O": 65, "Ta": 11, "Y": 23}, "density_g_per_cm3": 6.254, "youngs_modulus_gpa": 113.518, "mean_coordination": 6.306, "mean_bond_length_angstrom": 2.206, "formation_energy_ev_per_atom": -3.575, "static_dielectric_constant": 17.316, "refractive_index": 2.02, "tauc_gap_ev": 5.119, "bulk_modulus_gpa": 112.978, "shear_modulus_gpa": 42.595, "electronic_dielectric_constant": 3.955, "hse06_gap_between_levels_at_gamma_ev": 4.932, "failures": [], "structure_from_the_learned_potential": {"cubic_cell_side_angstrom": 11.102, "positions_angstrom": {"Al": [[10.568, 1.059, 3.182], [4.257, 4.129, 10.342]], "O": [[3.238, 5.263, 3.59], [0.725, 0.287, 6.845], [3.703, 1.487, 6.948], [10.246, 1.858, 4.745], [8.596, 1.289, 10.082], [2.826, 1.828, 3.985], [5.611, 4.277, 3.388], [7.501, 3.678, 8.454], [2.73, 0.823, 9.483], [8.598, 5.811, 5.32], [9.914, 5.473, 7.79], [8.477, 0.021, 4.721], [9.463, 3.733, 1.999], [1.156, 5.357, 2.14], [0.085, 1.141, 9.716], [0.905, 3.297, 0.006], [6.54, 7.804, 6.279], [3.886, 10.413, 3.865], [8.989, 0.747, 6.965], [5.027, 8.539, 9.084], [5.445, 10.454, 6.394], [10.756, 9.105, 10.066], [1.371, 5.713, 6.166], [6.661, 4.513, 0.515], [7.547, 6.251, 8.449], [7.537, 6.44, 2.218], [5.551, 11.02, 9.752], [10.715, 6.344, 3.92], [2.862, 3.867, 9.234], [0.985, 3.916, 4.382], [3.854, 4.431, 0.874], [0.733, 3.015, 8.023], [8.988, 3.358, 6.424], [3.019, 9.218, 6.76], [8.775, 8.667, 2.955], [9.871, 9.221, 5.805], [7.95, 9.561, 0.715], [2.607, 9.262, 9.977], [0.586, 8.074, 7.643], [6.474, 1.95, 6.396], [5.409, 5.052, 9.351], [5.994, 7.85, 0.542], [5.345, 6.848, 3.802], [4.255, 10.302, 0.862], [2.875, 6.646, 8.209], [1.287, 9.263, 1.961], [8.309, 9.217, 8.378], [8.57, 6.515, 10.73], [6.593, 1.381, 3.817], [6.307, 1.202, 1.16], [3.433, 7.326, 0.585], [3.812, 3.855, 5.896], [7.947, 3.381, 4.202], [0.685, 1.583, 2.074], [3.995, 6.717, 5.944], [0.147, 10.728, 3.995], [9.136, 0.929, 2.181], [0.352, 6.283, 10.093], [3.299, 1.643, 1.059], [10.284, 7.419, 1.34], [9.208, 3.943, 10.343], [4.976, 2.519, 9.996], [6.152, 4.961, 6.379], [1.815, 7.722, 4.622], [6.563, 9.347, 4.159]], "Ta": [[4.812, 1.015, 0.093], [8.235, 5.07, 6.973], [1.434, 5.819, 4.13], [1.62, 2.33, 9.615], [4.773, 5.165, 4.86], [4.422, 8.689, 10.886], [2.141, 7.539, 6.702], [7.971, 1.848, 5.285], [8.389, 7.762, 1.202], [10.355, 10.994, 5.751], [7.545, 4.911, 10.012]], "Y": [[10.058, 1.999, 0.499], [5.314, 6.79, 7.837], [2.316, 3.383, 2.192], [7.489, 9.732, 6.396], [1.939, 2.464, 5.853], [4.724, 1.001, 4.952], [7.462, 7.344, 4.241], [9.727, 7.58, 8.838], [7.136, 3.085, 2.253], [4.121, 10.616, 8.071], [5.175, 3.176, 7.656], [2.456, 11.06, 2.434], [1.133, 5.258, 8.38], [10.962, 8.537, 3.415], [10.558, 5.237, 0.704], [4.62, 8.737, 4.965], [7.704, 10.52, 9.932], [0.955, 10.208, 8.862], [1.223, 8.014, 0.189], [7.44, 10.66, 2.706], [9.887, 4.251, 4.175], [5.143, 6.04, 1.715], [9.482, 2.378, 8.435]]}}, "structure_relaxed_by_dft": {"cubic_cell_side_angstrom": 11.084, "positions_angstrom": {"Al": [[10.543, 1.075, 3.176], [4.258, 4.125, 10.329]], "O": [[3.235, 5.263, 3.579], [0.731, 0.278, 6.836], [3.684, 1.481, 6.948], [10.228, 1.856, 4.747], [8.59, 1.292, 10.063], [2.817, 1.83, 3.978], [5.602, 4.259, 3.38], [7.475, 3.668, 8.442], [2.756, 0.82, 9.517], [8.583, 5.79, 5.314], [9.896, 5.454, 7.788], [8.47, 0.017, 4.708], [9.468, 3.729, 1.998], [1.154, 5.386, 2.123], [0.092, 1.15, 9.675], [0.906, 3.311, 11.081], [6.533, 7.778, 6.272], [3.879, 10.403, 3.859], [8.979, 0.739, 6.953], [5.044, 8.529, 9.067], [5.434, 10.437, 6.38], [10.748, 9.099, 10.057], [1.357, 5.707, 6.15], [6.646, 4.498, 0.524], [7.522, 6.24, 8.431], [7.54, 6.409, 2.225], [5.543, 10.992, 9.738], [10.682, 6.348, 3.898], [2.883, 3.851, 9.196], [0.988, 3.912, 4.355], [3.835, 4.425, 0.873], [0.744, 3.012, 7.996], [8.959, 3.342, 6.414], [3.02, 9.201, 6.759], [8.743, 8.664, 2.937], [9.847, 9.188, 5.79], [7.948, 9.571, 0.7], [2.628, 9.237, 9.961], [0.578, 8.064, 7.638], [6.465, 1.936, 6.407], [5.408, 5.064, 9.357], [6.023, 7.833, 0.551], [5.345, 6.831, 3.804], [4.258, 10.278, 0.863], [2.867, 6.633, 8.203], [1.291, 9.244, 1.949], [8.299, 9.19, 8.365], [8.546, 6.495, 10.713], [6.58, 1.37, 3.824], [6.287, 1.206, 1.162], [3.446, 7.311, 0.596], [3.797, 3.836, 5.889], [7.941, 3.368, 4.185], [0.679, 1.584, 2.065], [3.983, 6.695, 5.933], [0.143, 10.72, 3.973], [9.105, 0.956, 2.181], [0.342, 6.283, 10.07], [3.288, 1.645, 1.071], [10.256, 7.427, 1.318], [9.194, 3.934, 10.323], [4.989, 2.526, 9.981], [6.138, 4.944, 6.367], [1.819, 7.715, 4.611], [6.559, 9.332, 4.163]], "Ta": [[4.79, 1.015, 0.09], [8.206, 5.054, 6.971], [1.429, 5.82, 4.103], [1.632, 2.331, 9.605], [4.766, 5.151, 4.857], [4.43, 8.674, 10.868], [2.128, 7.527, 6.688], [7.959, 1.838, 5.281], [8.347, 7.759, 1.196], [10.343, 10.968, 5.737], [7.524, 4.903, 10.001]], "Y": [[10.044, 2.005, 0.492], [5.299, 6.778, 7.827], [2.3, 3.383, 2.196], [7.478, 9.714, 6.389], [1.924, 2.464, 5.854], [4.71, 1.006, 4.947], [7.465, 7.329, 4.239], [9.718, 7.565, 8.828], [7.132, 3.068, 2.247], [4.119, 10.602, 8.059], [5.153, 3.163, 7.65], [2.432, 11.05, 2.449], [1.128, 5.245, 8.366], [10.929, 8.528, 3.388], [10.519, 5.246, 0.702], [4.614, 8.723, 4.954], [7.695, 10.509, 9.901], [0.963, 10.191, 8.854], [1.241, 7.981, 0.192], [7.42, 10.647, 2.695], [9.87, 4.25, 4.17], [5.136, 6.018, 1.725], [9.478, 2.382, 8.423]]}}, "run_times": ["melt and quench on the learned potential PET-MAD-S 1.6 (with VASP's single points, to correct its pressure), 6 runs (96 to 102 atoms): 8,175 to 9,013 s each on 4 vCPUs (AMD EPYC).", "r²SCAN+rVV10 relaxation in VASP, 6 runs (96 to 102 atoms): 281 to 2,901 s each on 16 vCPUs (AMD EPYC, Intel Xeon).", "r²SCAN response to a field in VASP, 4 runs (96 to 102 atoms): 1,045 to 1,536 s each on 16 vCPUs (AMD EPYC, Intel Xeon).", "r²SCAN+rVV10 force constants in VASP, 4 runs (96 to 102 atoms): 455 to 804 s each on 16 vCPUs (AMD EPYC, Intel Xeon).", "r²SCAN+rVV10 elastic constants in VASP, 6 runs (96 to 102 atoms): 1,010 to 1,914 s each on 16 vCPUs (AMD EPYC).", "HSE06 levels in VASP, 4 runs (96 to 102 atoms): 233 to 530 s each on 16 vCPUs (AMD EPYC).", "r²SCAN optical spectrum in VASP, 4 runs (96 to 102 atoms): 833 to 900 s each on 16 vCPUs (AMD EPYC, Intel Xeon)."]}